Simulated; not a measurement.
{"material": "amorphous SiO₂/largely crystalline HfO₂ with an oxide layer of Ho, at 10.9×10¹⁴ cations/cm²", "family": "thinner and thicker dipole layers between amorphous silica and largely crystalline hafnia", "design": {"dopant": "Ho", "codopant": null, "share": 50, "cations": 12}, "added_cations_1e14_per_cm2": {"Ho": 10.88}, "method": "Learned potentials made this structure. NEP89 quenched the two films, and PET-MAD relaxed them, and then, with every mass set to 25 u, melted the middle of the stack at 5000 K, held it at 3200 K for 4.5 ps, cooled it to 1400 K in 9 ps and then to 100 K, and relaxed it. r²SCAN in our DFT code at 500 eV (PAW, Γ point, dipole correction) then relaxed it for up to 12 steps, towards 0.12 eV/Å. Atoms tagged 0 stayed where the potentials put them, and those tagged 2 moved as one body. The undoped stacks' and crystalline oxides' values were calculated beforehand in our DFT code, with the same PAW files. A threshold shift is the vacuum step of a blank, which is the same stack with a layer of HfO₂, less this stack's. The learned potential is poor for open 4f shells, so it melted Y in place of Ho, and only the DFT relaxation tells the two apart. There Ho is trivalent, with its 4f electrons held in the core, so their levels are left out of the gap. The blank's layer has as many cations as this one. What HSE06 adds to the blank is taken from a blank with eight. No cell was tested for whether bonds still join the silica to the hafnia.", "check_against_measurements": "At this dose the method failed its check. With La, Al and Y, mean shifts from the blank were 0.37 V off, where predicting no shift gives 0.29, though the three came out in the measured order. From the stack with no layer, which wasn't the check's zero, they were 0.20 V off. The measured values were interpolated or scaled from other doses, and the other elements and quantities are unchecked at this one. No measured shift was compared for Ho.", "limits": "There is no silicon channel, gate metal or fixed charge, and the layer was put at the interface by hand. The potentials have no explicit long-range electrostatics. PET-MAD's energies favour large dipoles more than r²SCAN's do, so it probably exaggerates differences between layers. The slab's free faces can set its gap. The melt's height is fixed by an assumed volume for each oxide, which the added thickness mostly repeats.", "note": "This is one small glass. Its step scatters from glass to glass by 0.6 to 1.2 V, depending on the layer, so only the mean of many is a prediction. A state's shares are as our DFT code divides it among the atoms, and another division would give other shares.", "caution": "Some of these results are doubtful; see the notes after them.", "zero_of_the_shifts": "The blank only adds HfO₂ to HfO₂, which should shift nothing, yet its vacuum step lies 0.41 ± 0.05 V from that of the stack with no layer, for an unknown cause. So the zero of these shifts is unsure by about that much, and those from the blank were mostly more negative than the measured ones.", "threshold_shift_of_all_cells_V": {"mean": -0.715, "standard_error": 0.075, "cells": 128, "mean_from_the_stack_with_no_layer": -0.305}, "r2SCAN": {"vacuum_step_hafnia_less_silica_eV": -0.194, "slab_gap_eV": 3.518, "highest_filled_state_shares": {"O": 0.95, "Si": 0.0, "Hf": 0.05, "Ho": 0.0}, "lowest_empty_state_shares": {"O": 0.58, "Si": 0.05, "Hf": 0.04, "Ho": 0.32}, "threshold_shift_V": -1.356, "largest_force_left_eV_per_angstrom": 0.289, "dopants": {"Ho": {"effective_coordination_number": 5.29, "oxygen_bond_angstrom": 2.254, "share_of_its_oxygens_on_Si": 0.29, "share_of_its_oxygens_on_Hf": 0.61}}, "Si_O_Si_bridges": 44, "oxygens_on_one_Si": 8, "O_O_bonds": 0}, "structure_from_the_learned_potentials": {"cell_angstrom": [10.5, 10.5, 31.0], "elements": "O Si O Si O O O Si O O Si Si O O Si Si O Si O Si O O O O O O Si O O Si Si O Si O O O O O O O O O Si O Si Si Si Si O O O O O O O O Si Si O O O O Si Si O O Si O O O O Si O O Hf O Hf O O O O O O O Hf Hf O Hf O O O O O O O O O O O Hf O Hf O O O Hf Hf O Hf O Hf O O O O Hf O O O O O Hf Hf Hf O Hf O Hf O O O O O Hf Hf O Hf Hf Hf O Hf O Hf O Ho O Ho O O O Ho Ho O O O Ho Ho O O O O Ho Ho O Ho Ho Ho O O O Ho O O O", "tags": "100110101110011100010110001110011100100000011001011110001000101100111110121121111111111222122111222222212111222122212121222111112221211222211122111111111111111111111111111111", "positions_angstrom": [[4.402, 1.668, 12.27], [8.084, 5.656, 6.82], [2.458, 1.23, 8.016], [0.675, 1.092, 12.214], [4.213, 6.18, 10.13], [4.621, 7.228, 5.725], [2.17, 3.265, 10.11], [8.967, 0.831, 7.404], [4.099, 7.187, 12.49], [5.918, 8.584, 11.098], [1.788, 3.779, 11.62], [7.81, 8.662, 7.021], [7.625, 8.585, 8.654], [8.341, 7.437, 10.578], [3.262, 6.308, 11.428], [6.697, 9.317, 9.826], [8.011, 5.58, 8.448], [2.859, 3.557, 5.987], [8.404, 7.239, 6.493], [9.089, 8.239, 11.767], [5.014, 1.647, 7.462], [10.048, 9.322, 11.1], [6.871, 1.183, 12.537], [6.356, 9.006, 6.389], [0.539, 3.223, 8.184], [4.599, 8.04, 8.188], [5.782, 2.197, 11.635], [8.83, 5.052, 10.878], [9.728, 7.011, 12.64], [5.016, 5.669, 6.139], [3.93, 6.607, 8.614], [7.752, 10.362, 10.537], [1.258, 7.387, 9.447], [2.984, 4.821, 12.043], [9.648, 1.973, 6.455], [4.716, 5.544, 7.717], [6.611, 6.947, 13.236], [10.43, 6.488, 9.172], [6.643, 5.344, 6.055], [5.637, 10.237, 8.978], [2.336, 6.854, 8.372], [2.965, 3.714, 7.598], [6.07, 1.26, 8.609], [8.708, 4.967, 13.622], [5.537, 7.968, 12.582], [10.417, 3.417, 6.666], [4.815, 8.59, 6.659], [8.136, 0.295, 12.073], [9.85, 0.458, 8.698], [1.007, 0.811, 10.638], [8.244, 9.248, 12.785], [4.986, 10.093, 16.186], [1.892, 7.06, 10.931], [3.967, 4.629, 5.392], [7.546, 1.38, 7.962], [0.984, 8.976, 9.264], [5.282, 8.636, 15.433], [3.644, 0.997, 6.874], [3.87, 9.921, 6.444], [9.304, 4.615, 6.435], [6.161, 3.688, 12.025], [1.226, 3.705, 5.683], [8.892, 6.146, 9.686], [9.557, 5.327, 12.307], [8.76, 9.914, 6.616], [3.258, 1.998, 5.627], [0.163, 10.191, 9.85], [6.82, 8.292, 15.942], [5.95, 2.073, 10.004], [0.504, 4.71, 12.007], [1.224, 10.5, 13.223], [2.073, 2.758, 8.55], [8.647, 7.85, 21.862], [3.225, 9.108, 23.786], [8.387, 3.627, 19.985], [8.466, 0.134, 21.647], [1.473, 7.994, 24.072], [1.498, 7.719, 21.914], [1.962, 8.857, 17.733], [5.474, 2.989, 14.98], [10.448, 7.686, 19.672], [9.158, 6.536, 16.926], [4.982, 2.406, 21.912], [4.653, 2.237, 17.737], [3.3, 0.978, 21.585], [3.246, 6.252, 21.561], [5.006, 10.385, 21.738], [10.224, 0.081, 25.175], [8.472, 4.178, 25.601], [4.971, 4.178, 25.608], [4.559, 4.959, 20.991], [8.475, 1.372, 25.55], [1.476, 9.432, 25.599], [4.811, 7.685, 21.907], [10.443, 0.16, 16.769], [5.861, 4.703, 18.38], [10.223, 9.108, 23.785], [8.472, 9.43, 25.601], [4.973, 6.621, 25.551], [3.225, 5.328, 25.177], [10.22, 1.331, 23.59], [3.225, 0.077, 25.177], [1.47, 6.622, 25.544], [7.922, 1.265, 17.258], [1.469, 1.374, 25.547], [10.264, 1.108, 21.471], [10.286, 4.987, 17.352], [10.06, 2.289, 19.754], [6.724, 0.079, 25.177], [3.226, 3.858, 23.786], [8.472, 2.743, 24.075], [10.29, 10.152, 19.849], [6.719, 3.859, 23.787], [3.225, 1.331, 23.595], [4.974, 9.429, 25.604], [1.577, 3.486, 19.996], [6.718, 6.582, 23.595], [3.103, 7.458, 19.887], [6.721, 9.11, 23.785], [1.398, 2.452, 21.836], [10.223, 6.58, 23.591], [8.472, 7.994, 24.075], [6.722, 5.327, 25.179], [1.519, 8.883, 20.281], [8.19, 8.545, 18.404], [9.92, 1.85, 17.612], [6.679, 2.5, 19.89], [4.904, 8.795, 20.324], [1.476, 4.18, 25.6], [3.224, 6.581, 23.593], [4.977, 1.372, 25.553], [8.549, 2.688, 21.862], [8.475, 6.619, 25.545], [4.799, 3.547, 19.679], [6.622, 1.137, 21.498], [10.224, 3.856, 23.786], [4.973, 7.991, 24.076], [1.475, 2.742, 24.073], [10.224, 5.328, 25.174], [3.322, 10.026, 19.872], [8.622, 9.053, 20.359], [5.383, 7.973, 18.503], [4.972, 2.741, 24.077], [6.722, 1.333, 23.593], [3.181, 0.613, 17.878], [3.023, 4.37, 18.74], [4.553, 1.16, 14.331], [1.46, 2.487, 12.545], [8.226, 5.513, 20.226], [1.541, 2.091, 18.156], [10.207, 8.513, 17.506], [1.233, 9.929, 15.193], [1.646, 5.564, 16.815], [2.749, 1.221, 15.694], [3.257, 2.163, 20.008], [8.482, 7.112, 14.785], [2.515, 3.396, 16.707], [0.116, 4.749, 19.277], [0.185, 3.266, 16.359], [5.248, 9.104, 13.805], [9.502, 1.159, 12.305], [6.774, 9.99, 17.638], [6.563, 3.199, 16.9], [6.994, 5.332, 15.899], [3.208, 6.972, 17.694], [7.027, 6.469, 17.846], [6.415, 4.725, 13.804], [4.191, 7.534, 15.814], [1.498, 10.42, 21.662], [10.242, 8.349, 15.312], [10.139, 6.231, 21.304], [1.641, 5.05, 21.308], [8.626, 3.692, 17.914], [6.67, 9.976, 19.942]]}, "structure_after_r2SCAN": {"cell_angstrom": [10.5, 10.5, 31.0], "elements": "O Si O Si O O O Si O O Si Si O O Si Si O Si O Si O O O O O O Si O O Si Si O Si O O O O O O O O O Si O Si Si Si Si O O O O O O O O Si Si O O O O Si Si O O Si O O O O Si O O Hf O Hf O O O O O O O Hf Hf O Hf O O O O O O O O O O O Hf O Hf O O O Hf Hf O Hf O Hf O O O O Hf O O O O O Hf Hf Hf O Hf O Hf O O O O O Hf Hf O Hf Hf Hf O Hf O Hf O Ho O Ho O O O Ho Ho O O O Ho Ho O O O O Ho Ho O Ho Ho Ho O O O Ho O O O", "tags": "100110101110011100010110001110011100100000011001011110001000101100111110121121111111111222122111222222212111222122212121222111112221211222211122111111111111111111111111111111", "positions_angstrom": [[4.493, 1.614, 12.248], [8.084, 5.656, 6.82], [2.458, 1.23, 8.016], [0.692, 1.079, 12.2], [4.209, 6.163, 10.124], [4.621, 7.228, 5.725], [2.23, 3.241, 10.097], [8.967, 0.831, 7.404], [4.092, 7.218, 12.464], [5.924, 8.533, 11.032], [1.838, 3.736, 11.605], [7.81, 8.662, 7.021], [7.625, 8.585, 8.654], [8.321, 7.398, 10.557], [3.261, 6.3, 11.425], [6.7, 9.316, 9.813], [8.011, 5.58, 8.448], [2.859, 3.557, 5.987], [8.404, 7.239, 6.493], [9.096, 8.188, 11.732], [5.014, 1.647, 7.462], [10.012, 9.305, 11.055], [6.923, 1.13, 12.573], [6.356, 9.006, 6.389], [0.539, 3.223, 8.184], [4.599, 8.04, 8.188], [5.854, 2.206, 11.63], [8.832, 4.982, 10.803], [9.781, 6.924, 12.515], [5.016, 5.669, 6.139], [3.93, 6.607, 8.614], [7.733, 10.367, 10.534], [1.258, 7.386, 9.448], [3.003, 4.813, 12.044], [9.648, 1.973, 6.455], [4.716, 5.544, 7.717], [6.67, 6.795, 13.064], [10.43, 6.488, 9.172], [6.643, 5.344, 6.055], [5.637, 10.237, 8.978], [2.336, 6.854, 8.372], [2.965, 3.714, 7.598], [6.07, 1.26, 8.609], [8.786, 4.865, 13.545], [5.611, 7.86, 12.497], [10.417, 3.417, 6.666], [4.815, 8.59, 6.659], [8.189, 0.244, 12.061], [9.85, 0.458, 8.698], [1.005, 0.813, 10.616], [8.279, 9.203, 12.754], [5.454, 9.653, 16.237], [1.894, 7.056, 10.929], [3.967, 4.629, 5.392], [7.546, 1.38, 7.962], [0.984, 8.976, 9.264], [5.758, 8.341, 15.294], [3.644, 0.997, 6.874], [3.87, 9.921, 6.444], [9.304, 4.615, 6.435], [6.272, 3.649, 12.122], [1.226, 3.705, 5.683], [8.896, 6.129, 9.673], [9.585, 5.234, 12.21], [8.76, 9.914, 6.616], [3.258, 1.998, 5.627], [0.164, 10.19, 9.842], [7.354, 8.161, 15.589], [5.997, 2.092, 10.001], [0.532, 4.648, 11.894], [1.201, 10.419, 13.131], [2.073, 2.758, 8.55], [9.254, 7.316, 21.457], [3.851, 8.6, 23.353], [8.866, 3.083, 19.514], [9.122, -0.376, 21.253], [2.099, 7.485, 23.638], [2.115, 7.194, 21.489], [2.516, 8.216, 17.5], [5.383, 2.947, 15.016], [10.985, 7.235, 19.333], [9.786, 6.09, 16.588], [5.603, 1.851, 21.427], [5.439, 1.661, 17.46], [3.867, 0.416, 21.163], [3.856, 5.691, 21.158], [5.558, 9.797, 21.377], [10.849, -0.428, 24.741], [9.098, 3.67, 25.167], [5.597, 3.669, 25.174], [5.147, 4.371, 20.606], [9.101, 0.864, 25.116], [2.101, 8.924, 25.165], [5.446, 7.108, 21.498], [11.156, -0.297, 16.454], [7.004, 3.878, 18.454], [10.848, 8.6, 23.352], [9.098, 8.922, 25.167], [5.598, 6.112, 25.117], [3.85, 4.82, 24.743], [10.846, 0.822, 23.156], [3.851, -0.431, 24.744], [2.096, 6.114, 25.11], [8.556, 0.879, 16.758], [2.095, 0.865, 25.114], [10.874, 0.691, 21.004], [11.031, 4.539, 16.747], [10.674, 1.917, 19.281], [7.349, -0.43, 24.743], [3.851, 3.35, 23.352], [9.097, 2.234, 23.641], [10.911, 9.714, 19.397], [7.345, 3.351, 23.354], [3.851, 0.823, 23.161], [5.599, 8.921, 25.17], [2.261, 3.038, 19.477], [7.344, 6.074, 23.161], [3.717, 6.915, 19.513], [7.346, 8.601, 23.351], [2.042, 1.95, 21.361], [10.848, 6.072, 23.157], [9.098, 7.485, 23.641], [7.347, 4.819, 24.745], [2.134, 8.364, 19.844], [8.793, 8.116, 18.01], [10.63, 1.481, 17.134], [7.342, 1.654, 19.513], [5.503, 8.19, 19.919], [2.102, 3.672, 25.167], [3.85, 6.073, 23.16], [5.602, 0.864, 25.119], [9.23, 2.229, 21.404], [9.1, 6.111, 25.111], [5.497, 2.856, 19.43], [7.216, 0.442, 21.13], [10.85, 3.348, 23.352], [5.599, 7.483, 23.642], [2.1, 2.234, 23.64], [10.85, 4.82, 24.74], [3.957, 9.485, 19.453], [9.283, 8.544, 19.982], [6.056, 7.153, 18.252], [5.598, 2.233, 23.644], [7.347, 0.825, 23.159], [3.799, 0.203, 17.58], [3.862, 3.868, 18.261], [5.053, 0.902, 14.156], [1.507, 2.452, 12.53], [9.03, 5.006, 19.753], [2.199, 1.74, 17.693], [10.826, 8.104, 17.189], [1.805, 9.489, 14.834], [2.432, 5.05, 16.217], [3.319, 0.679, 15.371], [3.851, 1.583, 19.547], [8.911, 6.872, 14.718], [3.331, 2.993, 16.216], [1.059, 4.398, 18.586], [0.893, 2.79, 15.8], [5.471, 9.0, 13.735], [9.521, 1.156, 12.278], [7.428, 9.686, 17.36], [7.193, 2.774, 16.606], [7.34, 4.969, 15.892], [3.842, 6.391, 17.365], [7.832, 5.871, 17.875], [6.438, 4.739, 13.9], [4.804, 7.089, 15.521], [2.09, 9.9, 21.227], [10.752, 7.97, 15.003], [10.796, 5.732, 20.922], [2.24, 4.545, 20.86], [9.377, 3.264, 17.438], [7.272, 9.346, 19.614]]}, "notes_on_the_results": {"known_limit": "Where our DFT code holds a lanthanide's 4f shell in the core, it uses pslibrary's PAW files with an added f projector. That projector was set by agreement with VASP, so a repeat in VASP isn't wholly independent. "}, "run_times": ["melt and quench of 2 cells with the learned potential PET-MAD, 64 runs (174 atoms): 2,765 to 5,926 s each on 4 vCPUs (AMD EPYC, Intel Xeon).", "r²SCAN relaxation in our DFT code, 128 runs (174 atoms): 174 to 1,104 s each on 16 vCPUs (AMD EPYC, Intel Xeon).", "HSE06 single point in our DFT code, 4 runs (174 atoms): 585 to 1,023 s each on 16 vCPUs (AMD EPYC, Intel Xeon)."]}